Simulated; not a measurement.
{"formula": "YZnAl", "space_group": "P6_3/mmc", "property": "surface energy and work function", "of": {"face": "(1 0 -1 0)", "termination": "half a plane of Y, with ZnAl at 1.28 Å beneath it as cut"}, "method": {"name": "r²SCAN on a slab", "program": "dft", "known_error": "In our r²SCAN tests, work functions were 0.2 eV too low on average and up to 0.7 (37 faces of 16 crystals), and five elements' mean surface energies within 21% of measurement; compounds' are untested."}, "notes": ["The surface stress is rough: in our test on one face of a metal, it went from 0.8 to 1.9 N/m with the mesh and the thickness.", "The cut leaves half of one plane on each side, and a face that ends in a whole plane can have very different values.", "The cut breaks 18.6 Y–Al (3.14 Å), 18.6 Y–Zn (3.14 Å), 6.2 Y–Y (3.65 Å) and 6.2 Zn–Al (2.56 Å) bonds per nm², for the two new faces together.", "The slab is bare and stoichiometric. A learned potential (PET-OMat) chose its cut and starting positions, from which r²SCAN relaxed it, with its middle held. A reconstruction may have been missed, and no other thickness was tried.", "The remaining notes are on the crystal's structure and ground state.", "A real form can lie above another if it is made at high pressure or temperature. DFT can also misrank two forms, as r²SCAN puts rutile above anatase, and hcp Co above bcc."], "caution": "The crystal's structure or ground state is in some doubt; see the notes after the results.", "values": {"surface_energy_J_per_m2": 1.74, "work_function_eV": 2.89, "tensile_surface_stress_averaged_over_directions_N_per_m": 1.0, "outer_atoms_move_out_from_slab_middle_A": {"Y": -0.35}}, "structure": {"cell": {"a": 4.432, "c": 7.298}, "sites": [["Y", "2a", 0, 0, 0], ["Zn", "2c", "1/3", "2/3", 0.25], ["Al", "2d", "1/3", "2/3", 0.75]], "relaxed_in": "r²SCAN", "starting_structure": "a calculated one from the Materials Project", "slab": {"atoms": 24, "thickness_A": 15.4, "surface_cell": {"a": 4.43, "b": 7.3, "gamma": 90.0}}}, "ground_state": {"method": "r²SCAN", "program": "dft", "energy_above_hull_meV_per_atom": 9, "magnetic_order": "none"}, "notes_on_the_results": {"notes": ["Another cut of this face gives 1.7 J/m².", "The remaining notes are on the crystal's structure and ground state.", "The crystal lies 9 meV per atom above another structure of this formula, one built by analogy with a form of HoRhAl, in space group Pnma."]}, "run_times": {"this_property": ["The learned potential PET-OMat, first guess at the structure, which DFT may not use (6 atoms): 10 s on 4 vCPUs (Intel Xeon).", "The learned potential PET-OMat, screening and relaxations of candidate slabs, 3 runs (at most 112 atoms): from 38 s (1 face) to 3.5 min (13 faces) on 16 vCPUs, summing to 4.8 min.", "r²SCAN relaxation in a fixed cell (30 atoms, 36 k-points, cell with vacuum, 5 steps): 36 s on 16 vCPUs (AMD EPYC).", "r²SCAN relaxation in a fixed cell (12 atoms, 81 k-points, cell with vacuum, 5 steps): 14 s on 4 vCPUs (AMD EPYC 9R45).", "r²SCAN single point, 4 runs: from 16 s (6 atoms, 1,521 k-points) to 67 s (30 atoms, 78 k-points, cell with vacuum) on 4 vCPUs, summing to 2.9 min.", "r²SCAN relaxation in a fixed cell, 2 runs (24 atoms, 45 k-points, cell with vacuum): 21 s (4 steps) and 43 s (7 steps) on 16 vCPUs (AMD EPYC).", "r²SCAN single point, 2 runs (24 atoms, 104 k-points, cell with vacuum): 29 s each on 16 vCPUs (AMD EPYC).", "r²SCAN single point (6 atoms, 1,768 k-points): 39 s on 4 vCPUs (AMD EPYC).", "Together these used 2.3 vCPU-hours.", "These runs were for 4 cuts of its faces together."]}}